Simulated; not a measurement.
{"formula": "RbLaO2", "space_group": "R-3m", "property": "vacancy", "of": {"defect": "O vacancy", "charge": 0}, "method": {"name": "r²SCAN supercell, relaxed in a fixed cell", "program": "dft", "known_error": "In 25 pure metals the vacancy's energy was 0.3 eV from the measured one on average and up to 1.1 eV off, and O's in twelve oxides 0.8 eV and up to 1.9; no alloy or metallic compound was checked, and of magnetic compounds only two oxides, whose O vacancies were 0.3 and 0.9 eV too high."}, "notes": ["It is in a supercell of 64 atoms that repeats every 10.8 Å.", "In the compound the chemical potential of O is at most its element's, and wherever it is lower, the vacancy costs less by as much.", "Only the neutral defect was calculated, though in a crystal with a gap a charged one may cost less.", "The remaining notes are on the crystal's structure and ground state.", "The gap in r²SCAN is typically 20 to 30% too narrow, by our tests."], "structure": {"cell": {"a": 3.738, "c": 19.607}, "sites": [["Rb", "3a", 0, 0, 0], ["La", "3b", 0, 0, 0.5], ["O", "6c", 0, 0, 0.2275]], "relaxed_in": "r²SCAN", "starting_structure": "a measured one from the Crystallography Open Database"}, "values": {"formation_energy_with_its_atom_put_in_its_element_eV": 6.76, "the_same_with_no_atom_moved_eV": 7.0, "element_as": "O₂ molecules", "change_of_net_moment_muB": 0.0}, "ground_state": {"method": "r²SCAN", "program": "dft", "energy_above_hull_meV_per_atom": 0, "magnetic_order": "none"}, "notes_on_the_results": {"notes": ["Relaxing moves the nearest atoms: 3 La by 0.09 Å outwards.", "The crystal's gap in r²SCAN is 3.87 eV, and the vacancy leaves 2.0 electrons in it, about 3.5 eV above the valence band. In so small a cell, the vacancy's energy can lie 0.5 eV from a lone one's.", "A learned potential (PET-OMat) gave DFT its first guess, and found no other low minimum by pushing the atoms around this vacancy."]}, "run_times": {"this_property": ["The learned potential PET-OMat, relaxations of a supercell with a vacancy (63 atoms, 1 defect position): 48 s on 16 vCPUs (AMD EPYC).", "r²SCAN relaxation in a fixed cell, 2 runs (4 k-points): 13 s (64 atoms, 4 steps) and 17 s (63 atoms, 6 steps) on 16 vCPUs (AMD EPYC).", "r²SCAN single point, 5 runs: from 3 s (4 atoms, 64 k-points) to 1.7 min (63 atoms, 4 k-points, spin-polarised) on 4 vCPUs, summing to 3.4 min.", "r²SCAN single point (63 atoms, 3×3×3 k-mesh): 31 s on 16 vCPUs (AMD EPYC).", "Together these used 43 vCPU-minutes.", "Its runs, timed or not, include those on the perfect crystal, but not any shared ones behind its element's energy."]}}